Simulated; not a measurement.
{"formula": "NaAl(SeO4)2", "space_group": "C2/m", "property": "spin–orbit splittings at the band edges", "method": {"name": "r²SCAN with spin–orbit coupling", "program": "dft", "known_error": "In our tests on 11 semiconductors with no atom heavier than tellurium, r²SCAN's split-off energies were typically 5% under the measured ones (in Carrier and Wei, arXiv:cond-mat/0403409), while its gaps are usually too narrow, and its spin splittings have had only one test against measurement (Sakano et al., arXiv:1205.3005)."}, "notes": ["The bands, and so the gap, were made self-consistent with spin–orbit coupling, with no atom moved.", "The crystal has an inversion, which with time reversal keeps every level twofold, so no band's spins are split.", "Coordinates of k are in the reciprocal axes of the conventional cell.", "The remaining notes are on the crystal's structure and ground state.", "The gap in r²SCAN is typically 20 to 30% too narrow, by our tests."], "values": {"r²SCAN_gap_without_the_coupling_eV": 4.02, "r²SCAN_gap_with_the_coupling_eV": 4.03, "valence_top_at": "near k = (0.97, 0.01, 0)", "conduction_bottom_at": "Γ", "valence_spin_splitting_meV": 0, "valence_spin_splitting_coefficient_α_eV_Å": 0, "conduction_spin_splitting_meV": 0, "conduction_spin_splitting_coefficient_α_eV_Å": 0}, "structure": {"cell": {"a": 8.071, "b": 5.309, "c": 7.074, "beta": 92.5}, "sites": [["Na", "2a", 0, 0, 0], ["Al", "2c", 0, 0, 0.5], ["Se", "4i", 0.3639, 0, 0.7181], ["O", "4i", 0.2288, 0, 0.5375], ["O", "4i", 0.2912, 0, 0.9256], ["O", "8j", 0.0164, 0.2477, 0.3039]], "relaxed_in": "r²SCAN", "starting_structure": "a calculated one, made by putting other elements into a structure from the Materials Project or the Crystallography Open Database and relaxing it with the learned potential PET-OMat"}, "ground_state": {"method": "r²SCAN", "program": "dft", "energy_above_hull_meV_per_atom": 0, "magnetic_order": "none"}, "notes_on_the_results": {"notes": ["Without the coupling, neither edge is a threefold level that lies clear of the other bands, so no split-off energy is given."]}, "run_times": {"this_property": ["r²SCAN+SOC single point with band energies (12 atoms, 60 k-points, with a search for the band edges over many further k-points): 23 s on 16 vCPUs (Intel Xeon)."]}}